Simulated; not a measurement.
{"formula": "Pd4Cu3Al2", "space_group": "P-3m1", "property": "electric field gradients and quadrupole couplings", "method": {"name": "r²SCAN", "program": "our DFT code", "known_error": "In our tests on 74 crystals, 83 quadrupole couplings of various elements lay typically 10% from the measured ones, and within 25% four times in five, though small ones can be far off."}, "notes": ["The gradients are for atoms at rest. Vzz is the tensor's principal value of largest size. A coupling is the size of eQVzz/h, for the isotope's tabulated quadrupole moment Q (Stone, IAEA, INDC(NDS)-0833, 2021). A site's number counts its element's sites in the structure's order."], "caution": "Some of these results are doubtful; see the notes after them.", "structure": {"cell": {"a": 4.195, "c": 7.898}, "sites": [["Pd", "2c", 0, 0, 0.3243], ["Pd", "2d", "1/3", "2/3", 0.1112], ["Cu", "1a", 0, 0, 0], ["Cu", "2d", "1/3", "2/3", 0.4598], ["Al", "2d", "1/3", "2/3", 0.7779]], "relaxed_in": "r²SCAN", "starting_structure": "a calculated one from the Alexandria database"}, "values": {"sites": {"Pd1": {"Vzz_1e21_V_per_m2": -5.1, "asymmetry": 0.0, "isotope": "105Pd", "quadrupole_coupling_size_MHz": 81.3, "highest_NQR_line_MHz": 24.4}, "Pd2": {"Vzz_1e21_V_per_m2": 0.54, "asymmetry": 0.0, "isotope": "105Pd", "quadrupole_coupling_size_MHz": 8.61, "highest_NQR_line_MHz": 2.58}, "Cu1": {"Vzz_1e21_V_per_m2": -0.05, "asymmetry": 0.0, "Vzz_axis": "along c (towards a neighbouring Pd)", "isotope": "63Cu", "quadrupole_coupling_size_MHz": 0.24, "highest_NQR_line_MHz": 0.12}, "Cu2": {"Vzz_1e21_V_per_m2": 2.11, "asymmetry": 0.0, "Vzz_axis": "along c (along its bonds to Al and Pd)", "isotope": "63Cu", "quadrupole_coupling_size_MHz": 11.2, "highest_NQR_line_MHz": 5.6}, "Al": {"Vzz_1e21_V_per_m2": 0.83, "asymmetry": 0.0, "isotope": "27Al", "quadrupole_coupling_size_MHz": 2.95, "highest_NQR_line_MHz": 0.886}}}, "ground_state": {"method": "r²SCAN", "program": "our DFT code", "energy_above_hull_meV_per_atom": 30, "magnetic_order": "none"}, "notes_on_the_results": {"notes": ["At Cu1, a coarser mesh of k-points changes the gradient by 18%.", "By Löwdin's projections, Cu1's d orbitals hold 9.76 electrons, and dxy + dx²−y² − (dxz + dyz)/2 − dz² is +0.02, with z along the axis of Vzz; Cu2's d orbitals hold 9.77 electrons, and dxy + dx²−y² − (dxz + dyz)/2 − dz² is +0.02, with z along the axis of Vzz. These counts move charge from anions to cations, so they compare only between sites with like neighbours, and to about 0.03 electron. A positive imbalance makes Vzz more positive, but uneven p orbitals, which aren't counted, often outweigh it.", "The gradient at Pd1 and Pd2 is what is left of large parts that cancel. In our repeats of gradients over 0.3 × 10²¹ V/m² that passed our other checks, our DFT code's and VASP's sizes differed by over a quarter at 3 of 36 sites of Pd and 12 of 55 of Pt.", "At Pd1, Pd2 and Al, a coarser mesh of k-points may change the gradient by up to a quarter, or by 0.04 × 10²¹ V/m² where it is small."]}, "run_times": {"this_property": ["Our DFT code, r²SCAN single point with electric field gradients, 2 runs (9 atoms): 12 s (1,800 k-points) and 21 s (4,400 k-points) on 16 vCPUs (AMD EPYC).", "Our DFT code, r²SCAN single point (9 atoms, 972 k-points): 35 s on 4 vCPUs (AMD EPYC).", "Together these used 11 vCPU-minutes."]}}